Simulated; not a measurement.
{"film": "amorphous Ga₂O₃", "guest": "Mg", "method": "Plane-wave PAW DFT in our DFT code, at Γ, in fixed periodic cells with one added atom of the guest. Many starts were proposed by a learned potential, and r²SCAN found every structure here, with a cutoff of 330 eV, coarse grids and a held total spin. Energies are single points at those structures, with a free spin and the program's search for lower electronic states, in r²SCAN, r²SCAN+rVV10 and PBEsol at 570 eV, and in HSE06 and DD-PBE0 at 510 eV. (The cutoffs are smooth, and the program's warnings quote their upper ends, 10% higher.) Another method may prefer another site, spin or path than r²SCAN's. DD-PBE0 is PBE0 with 1/ε∞ of exact exchange, here 0.29. A full shell with a wide gap was tested for a magnetic state only in r²SCAN. There is no spin–orbit coupling, and no thermal or zero-point term. A cell's highest filled and lowest empty Kohn–Sham levels are given where they lie at the guest, shifted for its images, which can put them outside the gap.", "cells": "The film is modelled by 6 periodic cells, with no surface, which were chosen from 8 for a low energy and a wide gap. First the learned potential PET-MAD-S 1.6 quenched them from the melt at a median rate of about 50 K/ps, with springs to keep hot anions from pairing. r²SCAN, in an earlier build of our DFT code, then aged each by keeping whichever of over 100 local disturbances lowered it, and r²SCAN+rVV10 relaxed it to zero stress. This record uses 2 of them.", "check_against_measurements": "We found no measured energy of solution or charge level to check these against. Ten ions' bonds in silica, two silicate glasses and As₂Se₃ were a mean of 3.7% from those in X-ray absorption, and mostly too long, which missed our mark of 3%. The measured ions have compensating charges nearby, which these lack, and six are in a glass of another composition.", "known_errors": "Cells scatter by a median 0.14 eV, and in 10 trials another seed's first search moved the stablest energy by a mean of 0.15 eV (each about 6% of a typical one), and at worst by 0.65 eV. In cells four times as large, 9 energies at charge +1 moved by a mean of 0.02 eV (about 1%), 16 at +2 by 0.10 eV (2%), and 10 at higher charges by 0.25 eV (5%), and at worst by 0.53 eV. About a tenth of charged sites have a potential that is centred away from the guest, and can be further off. VASP's r²SCAN, at the same structures, differed from 21 energies of solution by a mean of 0.04 eV (1.5%). A search twice as hard found a site over 0.1 eV lower for 16 of 81 charges, and ended that much higher for 3. Real films have rarer and deeper sites, and other defects, than a few small cells do, and their density may differ.", "film_alone": {"atoms_in_a_cell": {"Ga": 42, "O": 63}, "density_g_per_cm3": 5.33, "r²SCAN_permittivity_at_Γ_as_a_median_of_three_cells": {"static": 11.27, "optical": 3.47}, "gap_at_Γ_eV": {"r²SCAN": 2.6, "r²SCAN+rVV10": 2.55, "PBEsol": 1.95, "HSE06": 3.78, "DD-PBE0": 4.93}}, "definitions": "An energy of solution is that of moving one atom from its own crystal (hcp Mg, relaxed in each semilocal method on a dense mesh), or from the vacuum, to the lowest site found in a cell. Any electrons go to or from the middle of that method's gap. A real contact sets another Fermi level, and each eV higher adds the charge × 1 eV, so a negative energy needn't mean that the metal dissolves. A charge is the whole cell's, and needn't be the guest's oxidation state. Its images are corrected by Kumagai and Oba's scheme. Charges from 0 to +2 were tried. A learned potential relaxed over 100 starts in a cell, in its voids and its bonds, and at each charge r²SCAN relaxed the lowest few and some others. In cell 1 r²SCAN also started from low sites found there for Ag, Cu and Ca. In cell 2 r²SCAN also started from low sites found there for Rh, Au, Ni and Mn. The guest replaces no atom, so a slow reaction with the film could end lower. A charge has values only if r²SCAN leaves no loose electron, hole or spin in the film in at least half of the cells, though the film's own bonds may take up or give a pair of electrons. A level under 0 or over the gap lies in a band. Two of the film's atoms count as bonded up to 0.33 Å over their covalent radii's sum, unless both are Si, Ge, B or P and they share two or more N, O or C neighbours. A bond is listed as broken or made only if their distance also changes by over 0.5 Å, and a metal's contacts with metals, Si or Ge aren't listed.", "stablest_charge_at_mid-gap": {"r²SCAN": "+2", "r²SCAN+rVV10": "+2", "PBEsol": "+2", "HSE06": "+2", "DD-PBE0": "+2"}, "its_mean_energy_of_solution_eV": {"from_its_crystal": {"r²SCAN": -5.51, "r²SCAN+rVV10": -5.68, "PBEsol": -5.31}, "from_the_free_atom": {"r²SCAN": -7.22, "r²SCAN+rVV10": -7.5, "PBEsol": -7.03, "HSE06": -7.33, "DD-PBE0": -7.54}}, "methods_agree_on": {"the_sign_from_its_crystal": true, "the_sign_from_the_free_atom": true}, "by_charge": {"+2": {"mean_from_its_crystal_eV": {"r²SCAN": -5.51, "r²SCAN+rVV10": -5.68, "PBEsol": -5.31}, "mean_from_the_free_atom_eV": {"r²SCAN": -7.22, "r²SCAN+rVV10": -7.5, "PBEsol": -7.03, "HSE06": -7.33, "DD-PBE0": -7.54}, "r²SCAN_lowest_sites": {"cell 1": {"from_its_crystal_eV": -5.26, "charge_correction_in_that_eV": 0.56, "film's_bonds_changed": {"broken": {"Ga–O": 2}, "made": {"Ga–O": 2}}, "neighbours_Å": "O 1.95, O 1.98, O 2.03, O 2.07", "guest's_Bader_charge_e": 1.76, "cell's_moment_μB": 0, "atoms_within_3.6_Å_of_the_guest_xyz": "O -0.11 -0.06 -1.94; O 1.84 0.46 0.57; O -0.06 -1.64 1.20; O -0.58 1.18 1.59; Ga 1.84 -1.06 1.77; Ga 1.38 1.80 1.77; O -0.98 -2.77 -1.06; Ga -1.66 -0.61 -2.80; O 0.37 2.86 -1.71; Ga -2.40 1.56 1.75; Ga -0.58 0.16 3.32; Ga 1.46 -0.52 -3.00; O 1.37 0.27 3.09; O -3.34 0.93 0.22; Ga -1.97 -2.10 1.97; Ga -0.06 -3.48 0.53; O -2.38 -0.34 2.66"}, "cell 2": {"from_its_crystal_eV": -5.76, "charge_correction_in_that_eV": 0.39, "film's_bonds_changed": {"broken": {"Ga–O": 21}, "made": {"Ga–O": 18}}, "neighbours_Å": "O 1.91, O 1.98, O 2.06, O 2.08, O 2.23", "guest's_Bader_charge_e": 1.75, "cell's_moment_μB": 0, "highest_filled_level": {"over_the_film's_valence_edge_eV": -0.51, "share_on_the_guest": 0.01}, "atoms_within_3.6_Å_of_the_guest_xyz": "O -0.34 0.62 1.77; O 1.15 1.29 -0.96; O 1.65 -1.23 0.06; O -1.02 -1.70 0.63; O -1.23 0.83 -1.67; Ga 0.51 0.50 -2.61; Ga -0.87 -1.08 2.52; Ga 2.24 -1.18 1.77; Ga -0.68 2.41 1.88; Ga -0.63 -3.14 -0.43; Ga -1.26 2.71 -1.46; Ga 2.14 -2.03 -1.57; O -1.79 2.84 0.33; O 2.09 -0.53 -2.69; O 0.93 -1.84 2.83; Ga 2.87 1.81 -1.12; O -0.70 -0.82 -3.42"}}}}, "charges_with_no_value": {"0": "In r²SCAN an electron lies in the film, away from the guest, in most or all of the cells.", "+1": "In r²SCAN an electron lies in the film, away from the guest, in most or all of the cells."}, "run_times": ["the guest's starting places, by geometry alone, 2 runs: 11 to 23 s each on 4 vCPUs (Intel Xeon).", "relaxations with a learned potential, and not DFT, 12 runs (106 atoms): 5 to 21 s each on one shared H100.", "relaxations at each charge, in r²SCAN at the searches' cutoff, in our DFT code, 2 runs (106 atoms): 812 to 857 s each on 8 vCPUs (AMD EPYC 9755).", "relaxations at each charge, in r²SCAN at the searches' cutoff, in our DFT code, 2 runs (106 atoms): 201 to 306 s each on 4 vCPUs (AMD EPYC 9755).", "single points in r²SCAN, then r²SCAN+rVV10, then PBEsol, with the search for lower states, in our DFT code, 4 runs (105 to 106 atoms): 54 to 84 s each on 8 vCPUs (AMD EPYC, AMD EPYC 9755).", "single points in HSE06, then DD-PBE0, with the search for lower states, in our DFT code, 2 runs (105 atoms): 13 s each on one H200.", "relaxations of the film with the guest taken out, in r²SCAN at the searches' cutoff, in our DFT code, 3 runs (105 atoms): 82 to 159 s each on 4 vCPUs (AMD EPYC 9755, Intel Xeon).", "single points in r²SCAN, with the search for lower states, in our DFT code, 2 runs (105 atoms): 53 to 64 s each on 8 vCPUs (AMD EPYC, AMD EPYC 9755).", "single points in HSE06, then DD-PBE0, with the search for lower states, in our DFT code, 2 runs (106 atoms): 17 to 19 s each on one H100.", "the free atom in r²SCAN, in our DFT code (1 atoms): 39 s on 8 vCPUs (AMD EPYC).", "the free atom in r²SCAN+rVV10, in our DFT code (1 atoms): 51 s on 8 vCPUs (AMD EPYC).", "the free atom in PBEsol, in our DFT code (1 atoms): 7 s on 8 vCPUs (AMD EPYC).", "the free atom in HSE06, in our DFT code (1 atoms): 27 s on 8 vCPUs (AMD EPYC).", "the free atom in DD-PBE0, in our DFT code (1 atoms): 36 s on 8 vCPUs (AMD EPYC 9755).", "the guest's own crystal, relaxed in r²SCAN, in our DFT code (2 atoms): 18 s on 8 vCPUs (AMD EPYC).", "the guest's own crystal, relaxed in r²SCAN+rVV10, in our DFT code (2 atoms): 13 s on 8 vCPUs (AMD EPYC).", "the guest's own crystal, relaxed in PBEsol, in our DFT code (2 atoms): 9 s on 8 vCPUs (AMD EPYC)."]}